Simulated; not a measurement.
{"formula": "Fe3PtN", "space_group": "Pm-3m", "property": "pair of antisites", "of": {"defect": "Fe and Pt on each other's sites", "charge": 0}, "method": {"name": "r²SCAN supercell, relaxed in a fixed cell", "program": "dft", "known_error": "It wasn't checked against measurement; in our tests larger cells changed it by up to 0.52 eV, and may change it by more where the two atoms aren't neighbours or leave their sites."}, "notes": ["Two nearby atoms of unlike elements, from among Fe and Pt, were exchanged in a ferromagnetic supercell of 60 atoms that repeats every 9.4 Å, and all atoms were relaxed in the fixed cell.", "The values leave out spin–orbit coupling.", "The remaining notes are on the crystal's structure and ground state.", "r²SCAN can give a metal moments that are too large, or that the real one lacks, and can choose the wrong order."], "values": {"energy_to_exchange_two_nearby_atoms_eV": 1.87}, "structure": {"cell": {"a": 3.847}, "sites": [["Fe", "3c", 0, 0.5, 0.5], ["Pt", "1a", 0, 0, 0], ["N", "1b", 0.5, 0.5, 0.5]], "relaxed_in": "r²SCAN", "starting_structure": "a calculated one from the Materials Project"}, "ground_state": {"method": "r²SCAN", "program": "dft", "energy_above_hull_meV_per_atom": 0, "magnetic_order": "ferromagnetic"}, "notes_on_the_results": {"notes": ["The pair is Fe–Pt (2.72 Å), whose exchange takes 1.87 eV.", "The mean distance to the atoms that were nearest to each site goes from 1.92 to 2.02 Å with Pt on Fe's site (2 N) and from 2.72 to 2.69 Å with Fe on Pt's site (1 Pt and 11 Fe).", "The exchanged atoms' moments: Pt +0.2 μB, against +0.4 on its own site; Fe +3.1 μB, against +2.7 on its own site. Each is counted in a sphere whose size follows the atom's shortest bond, so part of a change can come from that. It changes the crystal's net moment by −0.32 μB.", "A learned potential (PET-OMat) gave DFT its first guess, and found no other low minimum by pushing the atoms around this pair, leaving aside any in which it goes back."]}, "run_times": {"this_property": ["The learned potential PET-OMat, relaxations of a supercell with an antisite pair (60 atoms, 1 defect position): 33 s on 16 vCPUs (AMD EPYC).", "r²SCAN relaxation in a fixed cell, 2 runs (60 atoms, 3×3×3 k-mesh, spin-polarised, 5 steps): 3.1 to 3.3 min each on 16 vCPUs (AMD EPYC).", "r²SCAN single point, 4 runs (60 atoms, spin-polarised): from 2.5 min (3×3×3 k-mesh) to 9.9 min (6×6×6 k-mesh) on 16 vCPUs (AMD EPYC), summing to 22 min.", "r²SCAN single point, 2 runs (5 atoms, spin-polarised): 11 s (324 k-points) and 54 s (2,592 k-points) on 4 vCPUs (AMD EPYC).", "Together these used 7.8 vCPU-hours.", "Its runs, timed or not, include those on the perfect crystal."]}}